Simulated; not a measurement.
{"formula": "Fe2Ni6Cu", "space_group": "C2/m", "property": "magnetic ground state among collinear orders", "method": {"name": "r²SCAN", "program": "dft", "known_error": "On metals of V to Ni other than oxides and halides in our tests, it told rightly whether a magnet has a net moment or is an antiferromagnet in 82 of 96, made strong magnets' net moments 14% too large on average, and gave moments to 13 of 22 that have no magnetic order. Its competing phases and elements may have used any of our builds. Put on one zero, their energies agreed within 0.13 meV per atom in nine of ten, but about one magnetic run in fifty ended in another state."}, "notes": ["The moments are spins alone, and a site's is that within a sphere whose radius is about 0.4 of its atom's shortest bond.", "A label such as Ni1 counts that element's sites, in the structure's order.", "Moments that are too large can reverse the polarisation's sign, as they do in iron.", "r²SCAN puts the magnetic metals Cr, Fe and Co too low in energy beside many of their compounds, so one that has been made can seem unstable, most of all where that element is among its competing phases.", "In our tests r²SCAN made most magnetic metals' net moments too large, a few by over half. A weak moment can be several times too large, and even a large one may not be real."], "caution": "Some of these results are doubtful; see the notes after them.", "structure": {"cell": {"a": 7.775, "b": 3.554, "c": 7.429, "beta": 107.12}, "sites": [["Fe", "4i", 0.3277, 0, 0.7752], ["Ni", "4i", 0.0028, 0, 0.3366], ["Ni", "4i", 0.3351, 0, 0.4468], ["Ni", "4i", 0.3356, 0, 0.1127], ["Cu", "2a", 0, 0, 0]], "relaxed_in": "r²SCAN", "starting_structure": "a calculated one from the Alexandria database"}, "values": {"magnetic_order": "ferromagnetic", "kind_of_order_is_decided_in_this_method": true, "net_moment_μB_per_formula_unit": 9.95, "magnetisation_T": 1.18, "site_moments_μB": {"Fe": 3.11, "Ni1": 0.74, "Ni2": 0.75, "Ni3": 0.67, "Cu": 0.04}, "spin_polarisation_at_fermi_level_percent": -58, "list_of_orders": [{"order": "parallel spins", "energy_meV_per_magnetic_atom": 0}, {"order": "spins opposed in none of the Fe–Fe pairs at 3.55 Å, none at 3.62 Å, none at 4.27 Å and all at 4.29 Å", "energy_meV_per_magnetic_atom": 44}, {"order": "spins opposed in none of the Fe–Fe pairs at 3.55 Å, all at 3.62 Å, 1/3 at 4.27 Å and none at 4.29 Å", "energy_meV_per_magnetic_atom": 46}, {"order": "spins opposed in none of the Fe–Fe pairs at 3.55 Å, half at 3.62 Å, 1/3 at 4.27 Å and half at 4.29 Å", "energy_meV_per_magnetic_atom": 53}, {"order": "spins opposed in all of the Fe–Fe pairs at 3.55 Å, none at 3.62 Å, half at 4.27 Å and half at 4.29 Å", "energy_meV_per_magnetic_atom": 93}]}, "ground_state": {"method": "r²SCAN", "program": "dft", "energy_above_hull_meV_per_atom": 60}, "notes_on_the_results": {"notes": ["By their coarse meshes of k-points, the list's energies can be several meV off.", "The polarisation is averaged over about 0.1 eV, and is negative since it favours the minority spin.", "This is the lowest state found from 15 collinear starts. The list's distances and energies, per Fe or Ni atom, are from rougher runs with fewer k-points, on the structure relaxed from parallel spins. With the two compared states relaxed and with the full k-points, the best other state lies 43 meV per Fe or Ni atom higher. The list leaves out further states, from +69 up."]}}